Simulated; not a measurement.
{"formula": "Zr9Mo4Fe", "space_group": "P6_3/mmc", "property": "Bader charges", "method": {"name": "r²SCAN, with Bader's analysis of the density", "program": "our DFT code", "known_error": "In our tests on over 100 crystals, our DFT code's and VASP's mean charges of an element differed by 0.01 e in the median, and by about 0.3 e at most, in perchlorates, where our DFT code's match a calculation with all the electrons."}, "notes": ["Sites are numbered by element in the order of the structure's list, and are given only where an element's atoms differ by 0.05 e or more.", "A Bader charge is not an oxidation state: in a salt it's usually smaller, and in an alloy it also counts how the atoms share the space.", "Our own script averages the atoms' charges, and gives any maximum of the density on a bond between two like atoms of a non-metal or metalloid to those atoms.", "Electrons between the atoms, as in an electride, count as an atom's unless the density has a maximum there.", "The remaining notes are on the crystal's structure and ground state.", "r²SCAN puts the magnetic metals Cr, Fe and Co too low in energy beside many of their compounds, so one that has been made can seem unstable, most of all where that element is among its competing phases.", "r²SCAN can give a metal moments that are too large, or that the real one lacks, and can choose the wrong order."], "caution": "The crystal's structure or ground state is in some doubt; see the notes after the results.", "structure": {"cell": {"a": 8.832, "c": 8.353}, "sites": [["Zr", "6h", 0.541, 0.082, 0.25], ["Zr", "12k", 0.2007, 0.4014, 0.0585], ["Mo", "2a", 0, 0, 0], ["Mo", "6h", 0.8902, 0.7804, 0.25], ["Fe", "2c", "1/3", "2/3", 0.25]], "relaxed_in": "r²SCAN", "starting_structure": "a calculated one from the Materials Project"}, "values": {"mean_charges_e": {"Zr": 0.81, "Mo": -1.27, "Fe": -2.18}, "charges_of_unlike_sites_e": {"Zr1": 0.61, "Zr2": 0.91, "Mo1": -0.63, "Mo2": -1.48}, "mean_basin_volumes_Å3": {"Zr": 18.7, "Mo": 22.8, "Fe": 22.9}}, "ground_state": {"method": "r²SCAN", "program": "our DFT code", "energy_above_hull_meV_per_atom": 38, "magnetic_order": "ferromagnetic", "kind_of_order_is_decided_in_this_method": false}, "notes_on_the_results": {"notes": ["The remaining notes are on the crystal's structure and ground state.", "The magnetic order is undecided, since the lowest states are too close to rank with confidence."]}, "run_times": {"this_property": ["Our DFT code, r²SCAN single point with Bader charges (28 atoms, 6×6×6 k-mesh, spin-polarised): 2.4 min on 16 vCPUs (AMD EPYC)."]}}